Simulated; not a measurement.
{"formula": "LaPd4B", "space_group": "P6/mmm", "property": "plasma frequency and Fermi velocity", "method": {"name": "r²SCAN", "program": "The DFT code and BoltzTraP2 26.3.1", "known_error": "In our tests on 28 metals, its plasma frequencies missed the measured ones by 13% in the median and were mostly too high, most of all in the magnets Fe and FeSn, at 1.7 and 2.6 times the measured."}, "notes": ["BoltzTraP2 interpolated the bands from 95 irreducible k-points. The sums over the Fermi surface are at 300 K, without spin–orbit coupling. The plasma frequency is Drude's, unscreened. All electrons are taken to have one mean free path λ, which isn't calculated. Correlations that make electrons heavier are left out."], "values": {"plasma_frequency_eV": 3.74, "rms_fermi_velocity_1e5_m_per_s": 5.49, "resistivity_times_mean_free_path_1e-16_ohm_m2": 20.9, "lowest_plasma_frequency_eV": 2.33, "highest_plasma_frequency_eV": 5.58, "resistivity_times_mean_free_path_along_best_axis_1e-16_ohm_m2": 10.3, "resistivity_times_mean_free_path_along_worst_axis_1e-16_ohm_m2": 43.0}, "structure": {"cell": {"a": 5.479, "c": 7.64}, "sites": [["La", "1a", 0, 0, 0], ["La", "1b", 0, 0, 0.5], ["Pd", "2c", "1/3", "2/3", 0], ["Pd", "6i", 0.5, 0, 0.3034], ["B", "2d", "1/3", "2/3", 0.5]], "relaxed_in": "r²SCAN", "starting_structure": "a calculated one, made by putting other elements into a structure from the Materials Project or the Crystallography Open Database and relaxing it with the learned potential PET-OMat"}, "ground_state": {"method": "r²SCAN", "program": "dft", "energy_above_hull_meV_per_atom": 0, "magnetic_order": "none"}, "notes_on_the_results": {"notes": ["The plasma frequency is 2.33 eV in the ab plane and 5.58 along c, with a root mean square of 3.74. On their own k-mesh, these sums have 0.29 states per eV and atom at the Fermi level.", "The resistivity times λ is 43.0 × 10⁻¹⁶ Ω m² in the ab plane and 10.3 along c, with a harmonic mean of 20.9."]}, "run_times": {"this_property": ["r²SCAN single point with band energies (12 atoms, 245 k-points, bands at 48 k-points): 21 s on 4 vCPUs (AMD EPYC).", "r²SCAN single point with band energies, 2 runs (12 atoms, 245 k-points): 10 s (bands at 95 k-points) and 19 s (bands at 320 k-points) on 16 vCPUs (AMD EPYC).", "BoltzTraP2, band interpolation and Boltzmann transport, 2 runs (12 atoms, 6 bands): 4 s (95 irreducible k-points) and 5 s (48 irreducible k-points) on 4 vCPUs (Intel Xeon).", "Together these used 9.7 vCPU-minutes."]}}